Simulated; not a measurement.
{"formula": "CuCoMn4S8", "space_group": "F-43m", "property": "magnetocrystalline anisotropy and orbital moments", "method": {"name": "r²SCAN with spin–orbit coupling, by second variation with a local stand-in for r²SCAN's exchange–correlation kernel in the spins' response", "program": "dft", "known_error": "We haven't tested its orbital moments against measurements."}, "notes": ["Orbital moments are means over a site's atoms, within atomic spheres, in second variation, and positive where parallel to the atom's spin.", "The finest k-mesh has 216 points, with 137 empty bands and a smearing of 0.1 eV.", "An element's sites are numbered as they come in the structure.", "The remaining notes are on the crystal's structure and ground state.", "Without a U, r²SCAN can turn an insulating sulfide or selenide with moments into a metal, as r²SCAN did GaV₄S₈ in our tests, though most such metals had no gap in HSE06 either.", "r²SCAN can give a metal moments that are too large, or that the real one lacks, and can choose the wrong order."], "structure": {"cell": {"a": 9.899}, "sites": [["Cu", "4a", 0, 0, 0], ["Co", "4c", 0.25, 0.25, 0.25], ["Mn", "16e", 0.6254, 0.6254, 0.6254], ["S", "16e", 0.38, 0.38, 0.38], ["S", "16e", 0.8687, 0.8687, 0.8687]], "relaxed_in": "r²SCAN", "starting_structure": "a calculated one, made by putting other elements into a structure from the Materials Project or the Crystallography Open Database and relaxing it with the learned potential PET-OMat"}, "values": {"anisotropy_constant_MJ_per_m3": null, "spin_magnetisation_T": 0.58, "orbital_moments_μB": {"spins along a": {"Cu": 0.019, "Co": 0.089}}}, "ground_state": {"method": "r²SCAN", "program": "dft", "energy_above_hull_meV_per_atom": 5, "magnetic_order": "ferrimagnetic"}, "notes_on_the_results": {"notes": ["In the calculated order, spins are parallel out to 3.51 Å, and opposed in all of the Co–Mn pairs at 4.11 Å. The real crystal's pattern can be another.", "Spin–orbit coupling is added to the collinear state by second variation. In r²SCAN the spin moments within atomic spheres are Cu −0.18, Co −2.16, Mn 3.62, S1 −0.11, S2 −0.11 μB.", "The crystal and its order are cubic, so to second order in the coupling no direction is favoured. The fourth-order constant that is left isn't calculated. In a metal it is usually some hundredths of a MJ/m³, but can be much more where an atom has a large orbital moment."]}, "run_times": {"this_property": ["r²SCAN single point with force-theorem magnetic anisotropy (14 atoms, 6×6×6 k-mesh, spin-polarised): 47 s on 16 vCPUs (AMD EPYC)."]}}